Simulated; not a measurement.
{"formula": "CsAg3ZrSe4", "space_group": "P-43m", "property": "orbital make-up of the electronic states", "method": {"name": "r²SCAN+rVV10, with Löwdin's projections of the states", "program": "our DFT code", "known_error": "In our tests on 61 crystals, our DFT code and VASP agreed within 0.05 eV on a centre and 1 point on a share nine times in ten, but another choice of orbitals often changes a share by 10 to 60% of itself, and typically moves a centre by 0.1 eV, or by 0.3 for an early metal's d and 0.7 for a metal's p."}, "notes": ["Our DFT code projects the states on free atoms' orbitals, made orthogonal by Löwdin's method, and our own script averages over energy, so counts and shares are approximate.", "A shell's centre is the mean energy of the middle 80% of its filled states, over all its element's atoms, and its marks are the means around their 10% and 90% points. Its count includes its share of the bonds, so a formally empty shell has one too.", "Energies are from the valence-band top, and states are counted down to −12 eV, or −17 for Cs 5p, Zr 4d and Se 4p. A shell may have gaps between its marks, so its centre is a mean and needn't be a level. Weight in a distant band can pull a mark far out, and the centre too.", "The shares of the highest filled and the lowest empty state are means over any states that are degenerate with them. Those within 0.3 eV can differ, since a flatter band nearby can outweigh that state.", "The empty d shell of Cs isn't projected on, so the other atoms' shares take in part of that weight.", "These states are calculated without spin–orbit coupling, which would split Cs 5p and Se 4p.", "The remaining notes are on the crystal's structure and ground state.", "r²SCAN+rVV10 puts Cu's and Ag's filled d levels too high, so such a compound's gap is typically 0.6 to 1.1 eV too narrow, and can close."], "caution": "Some of these results are doubtful; see the notes after them.", "values": {"filled_shells": {"Cs 5p": {"electrons_per_atom": 6.0, "centre_eV": -7.89, "lower_mark_eV": -7.9, "upper_mark_eV": -7.1}, "Ag 4d": {"electrons_per_atom": 9.9, "centre_eV": -3.19, "lower_mark_eV": -4.0, "upper_mark_eV": -1.7}, "Zr 4d": {"electrons_per_atom": 2.9, "centre_eV": null, "lower_mark_eV": null, "upper_mark_eV": -1.4}, "Se 4p": {"electrons_per_atom": 4.8, "centre_eV": -2.22, "lower_mark_eV": -4.0, "upper_mark_eV": -0.5}}, "shares_within_0.3_eV_of_the_valence_band_top_percent": {"Se 4p": 73, "Ag 4d": 24, "the rest": 3}, "shares_within_0.3_eV_of_the_conduction_band_bottom_percent": {"Se 4p": 6, "Zr 4d": 3, "Ag 4d": 1, "the rest": 91}, "shares_of_the_highest_filled_state_percent": {"Se 4p": 74, "Ag 4d": 24, "the rest": 2}, "shares_of_the_lowest_empty_state_percent": {"Se 4p": 2, "Ag 4d": 1, "the rest": 97}}, "structure": {"cell": {"a": 6.627}, "sites": [["Cs", "1a", 0, 0, 0], ["Ag", "3c", 0, 0.5, 0.5], ["Zr", "1b", 0.5, 0.5, 0.5], ["Se", "4e", 0.2813, 0.2813, 0.2813]], "relaxed_in": "r²SCAN+rVV10", "starting_structure": "a calculated one from the Open Quantum Materials Database"}, "ground_state": {"method": "r²SCAN+rVV10", "program": "our DFT code", "energy_above_hull_meV_per_atom": 134, "magnetic_order": "none"}, "notes_on_the_results": {"notes": ["Part of Zr 4d lies far down, among the s bands, which pull its lower mark down to −7.9 eV, and can pull its centre too, which comes out at −2.45 eV, so neither is given as a value.", "The highest energy at which Cs 5p holds most of the states is −7.82 eV, and the next band begins 3.55 eV above that.", "The rest of the states lies in shells that aren't named, such as most elements' outer s, or in no orbital, as between the atoms. At the conduction-band bottom it is so large that the named shells are a poor description. Most metals' empty p shells aren't projected on, so their neighbours' counts and shares take in part of that weight."]}, "run_times": {"this_property": ["Our DFT code, r²SCAN+rVV10 single point with density of states (9 atoms, 4×4×4 k-mesh, 9×9×9 k-mesh for the density of states): 23 s on 16 vCPUs (Intel Xeon)."]}}